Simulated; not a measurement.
{"formula": "C5H10BrN3O", "space_group": "P-1", "property": "refractive index and optical absorption", "method": {"name": "r²SCAN+rVV10 by independent particles, moved to HSE06's gap, without excitons, local fields, phonons or spin–orbit coupling", "program": "dft", "known_error": "In our tests on three crystals of molecules or rare-gas atoms the refractive index was 6 to 9% too high, partly because their relaxed cells are denser than the measured ones."}, "notes": ["Local fields, which are strong in a molecule or a molecular ion, would lower the index most along its bonds, and can halve the birefringence, though they hardly changed a carbonate's.", "The onsets rest on HSE06's gap, which is too narrow in such crystals, and leave out excitons, which lower a real edge and so take back much of that error, or reverse it. In our two tests, that gap lay 0.3 and 0.4 eV above the measured edge of absorption.", "Coordinates of k are in the reciprocal axes of the conventional cell.", "The remaining notes are on the crystal's structure and ground state.", "In a crystal of molecules, the gap in r²SCAN+rVV10 was typically 35 to 45% narrower than by G₀W₀ in our tests."], "caution": "The crystal's structure or ground state is in some doubt; see the notes after the results.", "structure": {"cell": {"a": 8.177, "b": 6.759, "c": 7.99, "alpha": 98.63, "beta": 109.53, "gamma": 104.78}, "sites": [["C", "2i", -0.0113, 0.2104, 0.308], ["C", "2i", -0.0179, 0.2698, 0.6589], ["C", "2i", 0.1819, 0.7917, 0.4948], ["C", "2i", 0.175, 0.8207, 0.6675], ["C", "2i", 0.152, 0.2747, 0.4631], ["H", "2i", 0.0067, 0.8182, 0.8269], ["H", "2i", 0.1221, 0.7054, 0.1452], ["H", "2i", 0.1161, 0.3642, 0.9385], ["H", "2i", 0.3098, 0.8171, 0.4758], ["H", "2i", 0.3021, 0.8706, 0.7876], ["H", "2i", 0.353, 1.0196, 0.1147], ["H", "2i", 0.2623, 0.3433, 0.7443], ["H", "2i", 0.414, 0.2308, 0.0658], ["H", "2i", 0.3286, 0.2721, 0.3345], ["H", "2i", 0.4277, 0.3348, 0.5745], ["O", "2i", 0.3333, 0.1561, 0.1183], ["N", "2i", -0.0073, 0.2941, 0.8321], ["N", "2i", 0.1422, 0.3018, 0.6323], ["N", "2i", 0.3187, 0.3166, 0.4581], ["Br", "2i", 0.4027, 0.6876, 0.1139]], "relaxed_in": "r²SCAN+rVV10", "starting_structure": "a measured one from the Crystallography Open Database"}, "values": {"refractive_index_at_long_wavelengths": 1.77, "electronic_permittivity": 3.13, "refractive_index_at_589_nm": 1.83, "refractive_index_at_589_nm_by_polarisation": {"at 4° from b": 1.58, "at 55° from c": 1.86, "at 35° from a": 2.02}, "birefringence_at_long_wavelengths": 0.363, "birefringence_at_589_nm": 0.445, "abbe_number": 16, "onset_of_direct_absorption_at_1_per_μm_eV": 3.48, "onset_above_band_gap_eV": 0.01, "onset_of_direct_absorption_at_10_per_μm_eV": 3.61, "direct_absorption_at_589_nm_per_μm": 0, "efficiency_of_an_ideal_solar_cell_0.5_μm_thick_by_direct_absorption_percent": 1.3}, "ground_state": {"method": "r²SCAN+rVV10", "program": "dft", "energy_above_hull_meV_per_atom": 110, "magnetic_order": "none"}, "notes_on_the_results": {"notes": ["Every transition is moved up by 0.71 eV, which makes the least direct gap 3.48 eV, as in HSE06. That is also its band gap.", "The transition across r²SCAN+rVV10's least direct gap, at a point near k = (0.31, −0.03, 0.18), is weak: its Kane energy 2|p|²/m is 0.18 eV, as a mean over polarisations. The first transition at that point whose mean Kane energy is 1 eV or more lies 1.87 eV higher.", "Some polarisation reaches 1 per μm at 3.48 eV, and at 5.03 eV all of them do, a spread of 1.55 eV. The first polarisation lies at 34° from c and the last at 35° from b, 55° apart. In between, the strongest absorption falls back to 0.36 per μm, at 4.83 eV.", "Up to 10 eV, the mean ε₂, smoothed by 0.1 eV, has peaks of 1.8 at 3.8 eV, 1.8 at 4.5 eV, 4.1 at 5.3 eV and 4.8 at 6.9 eV.", "The remaining notes are on the crystal's structure and ground state.", "The crystal's relaxation moved far from the starting structure.", "Its cell's a ends 15% longer than in the measured structure from which it began, which is beyond the usual error."]}, "run_times": {"this_property": ["HSE06 single point with band energies (40 atoms, 36 k-points, bands at 8 k-points): 29 s on 32 vCPUs (Intel Xeon).", "r²SCAN+rVV10 single point with independent-particle optics (40 atoms, 48 k-points, 154 bands, k·p interpolation between the k-points): 27 s on 16 vCPUs (Intel Xeon).", "r²SCAN+rVV10 single point with independent-particle optics (40 atoms, 48 k-points, 1 k-point for the optics, 56 empty bands): 17 s on 16 vCPUs (AMD EPYC).", "Together these used 27 vCPU-minutes."]}}